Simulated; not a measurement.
{"formula": "Zr3C", "space_group": "R-3m", "property": "electron–phonon coupling and superconductivity", "method": {"name": "Harmonic phonons and their coupling to the electrons by linear response in r²SCAN, without spin–orbit coupling, and then the isotropic Eliashberg equations, with an assumed μ* of 0.13, the conventional value (arXiv:cond-mat/9604124), which we take at the phonons' root mean square energy", "program": "dft", "known_error": "In our tests on 39 superconductors it gave 0.3 to 5.5 times the measured transition temperature, and typically 1.3 times, on 20 its λ was typically 1.5 times the value inferred from experiment, and a few metals that hardly superconduct, or don't, got transitions of up to 12 K."}, "notes": ["The mesh of phonons stands for a supercell 11 Å wide. The electrons' smearing of 0.4 eV, with which the phonons were calculated, can hide a weak charge-density wave. For the sums over the Fermi surface, the phonons and their coupling were interpolated onto a much denser mesh.", "Our own script gets the gap at 0 K, which is Δ and not 2Δ, from the isotropic transition by Mitrović's fit, the coherence length from that gap, and the penetration depth from λ and the plasma energy, as means over directions for a crystal without defects."], "caution": "Some of these results are doubtful; see the notes after them.", "structure": {"cell": {"a": 3.286, "c": 24.227}, "sites": [["Zr", "3a", 0, 0, 0], ["Zr", "6c", 0, 0, 0.2207], ["C", "3b", 0, 0, 0.5]], "relaxed_in": "r²SCAN", "starting_structure": "a calculated one from the Alexandria database"}, "values": {"electron_phonon_coupling_lambda": 0.67, "lambda_by_the_element_that_moves": {"Zr": 0.64, "C": 0.03}, "three_lowest_branches_share_of_lambda_percent": 73, "most_strongly_coupled_share_of_the_zone_that_gives_half_of_lambda_percent": 42, "superconducting_temperature_K": 3.2, "superconducting_temperature_at_other_mu_star_K": {"0.10": 4.4, "0.16": 2.3}, "superconducting_temperature_anisotropic_K": 5.3, "superconducting_temperature_by_mcmillans_formula_K": 3.5, "superconducting_temperature_by_allen_and_dynes_formula_K": 3.7, "superconducting_gap_meV": 0.5, "gap_spread_percent": 130, "london_penetration_depth_nm": 73, "coherence_length_nm": 83, "sommerfeld_coefficient_with_phonon_enhancement_mJ_per_K2_per_mol_of_formula_units": 12, "plasma_energy_eV": 3.5, "root_mean_square_fermi_speed_1e6_m_per_s": 0.33, "coupling_weighted_logarithmic_mean_phonon_energy_meV": 13, "coupling_weighted_root_mean_square_phonon_energy_meV": 19, "lambda_times_mean_square_phonon_energy_meV2": 250, "phonon_energy_below_which_half_of_lambda_lies_meV": 12, "highest_phonon_energy_meV": 72}, "ground_state": {"method": "r²SCAN", "program": "dft", "energy_above_hull_meV_per_atom": 82, "magnetic_order": "none"}, "notes_on_the_results": {"notes": ["The density of states is averaged over much less than 0.1 eV, and a mean over that range differs from it.", "The anisotropic transition temperature is from equations that let the gap vary over the Fermi surface, and follow the density of states away from the Fermi level. At a quarter of that temperature, the middle 90% of the states at the Fermi level have gaps of 0.35 to 1.16 meV, a spread of 134% of their mean.", "With an eighth of the points on the mesh for the Fermi surface, λ comes out within 1%, and the transition within 0.1 K. The full mesh's density of states is within 3% of the converged one. The phonons' own mesh wasn't refined. At q = (0, 0, 1.5) and q = (0.5, 0, 0.5) in the reciprocal axes of the cell that is given, where a distortion would double the primitive cell, the phonons are merely interpolated, so an instability there could be missed."]}, "run_times": {"this_property": ["r²SCAN single point (4 atoms, 121 k-points): 5 s on 4 vCPUs (Intel Xeon).", "r²SCAN relaxation (4 atoms, 578 k-points, 3 steps): 11 s on 4 vCPUs (Intel Xeon).", "r²SCAN relaxation (4 atoms, 3,200 k-points, 2 steps): 6 s on 16 vCPUs (AMD EPYC).", "r²SCAN DFPT electron–phonon coupling with its ground state, Boltzmann resistivity and Eliashberg equations (4 atoms, 432 k-points, 16-point q-mesh, 8,192-point fine k- and q-mesh): 15 min on 16 vCPUs (Intel Xeon).", "Together these used 4.1 vCPU-hours."]}}